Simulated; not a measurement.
{"material": "amorphous Nb₂Si₂O₉ on Ge", "family": "amorphous insulators on silicon, germanium and other cubic channels", "design": {"channel": "Ge", "host": "Nb", "guest": "Si", "share": 0.5, "nitrogen": 0}, "what": "one periodic stack of amorphous Nb₂Si₂O₉ and Ge(001), with two interfaces", "formula": "Nb20Ge88O106Si20", "method": "A stack is periodic, with two abrupt interfaces on Ge(001), and has no native oxide, interlayer, hydrogen or fixed charge. The insulator has just enough extra anions to take the electrons of the faces' cut bonds. The insulator was melted and quenched between the faces by the learned potential PET-MAD, with every mass set to 25 u, under restraints that keep the channel whole, its back bonds free of anions, the anions apart and the film unpolarised. Then r²SCAN relaxed it for up to about eight steps at one k-point, with the channel's inner planes held, and lined up the two sides by the potentials at their atoms. The insulator's edges are medians over 6 cells of the glass alone, which PET-MAD quenched and r²SCAN relaxed. They are from PBE0 with 1/ε∞ of exact exchange, in one snapshot of PET-MAD's zero-point and 300 K vibrations. The channel's edges are HSE06's at r²SCAN's lattice, with the valence edge raised as spin–orbit coupling raises r²SCAN's. The code is our DFT code, but for the channel's lattice and spin–orbit shift and the glass's ε∞, which are VASP's.", "check_against_measurements": {"summary": "This method failed its check, against internal photoemission from one group on 12 channels and photoemission from seven groups on silicon. Between channels, a change in the insulator's conduction edge over the channel's valence edge was 0.68 eV off (root mean square), where 0.5 was allowed and predicting no change gives 0.70. A change of insulator was 0.69 eV off for electrons, against 0.64, and 0.87 for holes, against 0.92. Without silica, both were about twice as far off as predicting no change. Against internal photoemission, the conduction edges of insulators other than silica lay 0.5 eV too low on silicon, on average, and 0.5 eV too high on germanium. Barriers for holes were 0.7 eV too high on average, and Al₂O₃'s and HfO₂'s on silicon 0.9 to 2.3 eV too high. Nine of the alloy channels weren't compared, SiGe among them. The channel's gap, which the barrier for electrons subtracts, is unchecked, as are the density, the permittivity and the bonds.", "properties": {}}, "caveats": ["The potential feels no long-range field, and it sets where the ions near the interface end up, and so the interface's dipole. Melting eight pairs again in r²SCAN moved their mean barriers by up to 0.7 eV, and the standard errors leave that out.", "A stack has a gap if r²SCAN gives it over 0.3 eV at its one k-point. The others are averaged in, and the mean is unsound if they are the majority.", "By our own rule, a cell is partly crystallised if its cations' strongest Bragg peak is over half a perfect crystal's. Glassy ones have 0.15 to 0.4 of it, and some lie between.", "The hybrid's gaps of these glasses can miss those of real films by about 2 eV either way. Silica's is 9.9 eV against a measured 8.9 (Afanas'ev and Stesmans, 2000)."], "this_stack": {"electron_barrier_ev": 1.558, "hole_barrier_ev": 4.518, "r2scan_gap_at_one_k_point_ev": 0.781}, "mean_of_all_stacks": {"electron_barrier_ev": 1.44, "hole_barrier_ev": 4.638, "percent_with_a_gap": 80.0}, "partly_crystallised": false, "strongest_bragg_peak_of_the_cations": 0.184, "mean_atom_of_the_channel_faces": {"bonds_to_insulator_anions": 2.125, "bonds_to_insulator_cations": 0.0, "bonds_along_the_face": 0.0, "share_with_under_four_bonds": 0.0}, "largest_force_left_ev_angstrom": 0.165, "quench_ps": 13.8, "structure_from_learned_potential": {"lattice_angstrom": [[11.361, 0.0, 0.0], [0.0, 11.361, 0.0], [0.0, 0.0, 34.583]], "sites_fractional": [["Ge", 0.9888, 0.974, 0.4166], ["Ge", 0.2719, 0.2896, 0.3979], ["Ge", 0.0503, 0.5571, 0.4094], ["Ge", 0.2558, 0.759, 0.3982], ["Ge", 0.4282, 0.9921, 0.4149], ["Ge", 0.7389, 0.2305, 0.4186], ["Ge", 0.4908, 0.4881, 0.4084], ["Ge", 0.7569, 0.7885, 0.4081], ["Ge", 0.1225, 0.3991, 0.3659], ["Ge", 0.3697, 0.1314, 0.3638], ["Ge", 0.1179, 0.8835, 0.3663], ["Ge", 0.3889, 0.6283, 0.3658], ["Ge", 0.6314, 0.3678, 0.3725], ["Ge", 0.8786, 0.1235, 0.3758], ["Ge", 0.609, 0.9018, 0.3735], ["Ge", 0.8748, 0.635, 0.3731], ["Ge", 0.9985, 0.2527, 0.3315], ["Ge", 0.2468, 0.0022, 0.3263], ["Ge", 0.9963, 0.7507, 0.3281], ["Ge", 0.2574, 0.5083, 0.326], ["Ge", 0.5075, 0.2519, 0.328], ["Ge", 0.7513, 0.0073, 0.3309], ["Ge", 0.5099, 0.7607, 0.3289], ["Ge", 0.7544, 0.4998, 0.3317], ["Ge", 0.125, 0.125, 0.2874], ["Ge", 0.375, 0.375, 0.2874], ["Ge", 0.125, 0.625, 0.2874], ["Ge", 0.375, 0.875, 0.2874], ["Ge", 0.625, 0.125, 0.2874], ["Ge", 0.875, 0.375, 0.2874], ["Ge", 0.625, 0.625, 0.2874], ["Ge", 0.875, 0.875, 0.2874], ["Ge", 0.0, 0.0, 0.2464], ["Ge", 0.25, 0.25, 0.2464], ["Ge", 0.0, 0.5, 0.2464], ["Ge", 0.25, 0.75, 0.2464], ["Ge", 0.5, 0.0, 0.2464], ["Ge", 0.75, 0.25, 0.2464], ["Ge", 0.5, 0.5, 0.2464], ["Ge", 0.75, 0.75, 0.2464], ["Ge", 0.125, 0.375, 0.2053], ["Ge", 0.375, 0.125, 0.2053], ["Ge", 0.125, 0.875, 0.2053], ["Ge", 0.375, 0.625, 0.2053], ["Ge", 0.625, 0.375, 0.2053], ["Ge", 0.875, 0.125, 0.2053], ["Ge", 0.625, 0.875, 0.2053], ["Ge", 0.875, 0.625, 0.2053], ["Ge", 0.0, 0.25, 0.1643], ["Ge", 0.25, 0.0, 0.1643], ["Ge", 0.0, 0.75, 0.1643], ["Ge", 0.25, 0.5, 0.1643], ["Ge", 0.5, 0.25, 0.1643], ["Ge", 0.75, 0.0, 0.1643], ["Ge", 0.5, 0.75, 0.1643], ["Ge", 0.75, 0.5, 0.1643], ["Ge", 0.125, 0.125, 0.1232], ["Ge", 0.375, 0.375, 0.1232], ["Ge", 0.125, 0.625, 0.1232], ["Ge", 0.375, 0.875, 0.1232], ["Ge", 0.625, 0.125, 0.1232], ["Ge", 0.875, 0.375, 0.1232], ["Ge", 0.625, 0.625, 0.1232], ["Ge", 0.875, 0.875, 0.1232], ["Ge", 0.0016, 0.0029, 0.0801], ["Ge", 0.2464, 0.251, 0.0826], ["Ge", 0.9977, 0.5059, 0.0804], ["Ge", 0.2517, 0.7477, 0.0825], ["Ge", 0.5013, 0.0004, 0.0804], ["Ge", 0.7562, 0.2438, 0.0812], ["Ge", 0.5104, 0.4959, 0.083], ["Ge", 0.7476, 0.7482, 0.0815], ["Ge", 0.1297, 0.3788, 0.0404], ["Ge", 0.3627, 0.1205, 0.0419], ["Ge", 0.1305, 0.873, 0.041], ["Ge", 0.3891, 0.6256, 0.0454], ["Ge", 0.6392, 0.3778, 0.0407], ["Ge", 0.8667, 0.114, 0.0365], ["Ge", 0.6286, 0.8758, 0.0383], ["Ge", 0.8532, 0.6114, 0.0392], ["Ge", 0.9907, 0.2636, 0.0021], ["Ge", 0.2726, 0.9723, 0.9959], ["Ge", 0.9803, 0.7567, 0.0082], ["Ge", 0.2866, 0.4902, 0.0026], ["Ge", 0.4889, 0.2576, 0.008], ["Ge", 0.7732, 0.9463, 0.9883], ["Ge", 0.4831, 0.7598, 0.9989], ["Ge", 0.7745, 0.4366, 0.9846], ["O", 0.3847, 0.1679, 0.8435], ["O", 0.0954, 0.6641, 0.6393], ["O", 0.7783, 0.7418, 0.5172], ["O", 0.3763, 0.8622, 0.9824], ["O", 0.998, 0.3032, 0.5091], ["O", 0.3823, 0.3798, 0.7139], ["O", 0.9157, 0.8818, 0.9837], ["O", 0.8937, 0.696, 0.9151], ["O", 0.8109, 0.4507, 0.781], ["O", 0.2155, 0.8192, 0.5958], ["O", 0.3801, 0.6286, 0.8002], ["Si", 0.448, 0.3037, 0.5257], ["Si", 0.2457, 0.5794, 0.797], ["O", 0.9895, 0.7866, 0.5836], ["O", 0.8575, 0.2338, 0.8092], ["Si", 0.4685, 0.0686, 0.5605], ["O", 0.0943, 0.9052, 0.7784], ["Si", 0.5878, 0.5398, 0.6297], ["O", 0.6779, 0.7454, 0.8807], ["O", 0.3783, 0.3849, 0.4191], ["O", 0.6137, 0.1326, 0.8207], ["O", 0.098, 0.7992, 0.9203], ["O", 0.838, 0.3176, 0.4465], ["Si", 0.2822, 0.227, 0.8183], ["O", 0.5021, 0.4741, 0.6595], ["Si", 0.3712, 0.6291, 0.932], ["O", 0.3427, 0.3122, 0.7861], ["Nb", 0.8824, 0.6912, 0.5537], ["Si", 0.2283, 0.9387, 0.5701], ["O", 0.5325, 0.2479, 0.6725], ["O", 0.9619, 0.425, 0.8391], ["O", 0.8697, 0.2815, 0.5874], ["Nb", 0.4741, 0.7677, 0.7953], ["Nb", 0.8015, 0.4455, 0.5755], ["O", 0.7076, 0.8144, 0.9605], ["O", 0.555, 0.0529, 0.5225], ["O", 0.5319, 0.0544, 0.6023], ["O", 0.3206, 0.8576, 0.7917], ["O", 0.1684, 0.8485, 0.8491], ["O", 0.7097, 0.8268, 0.6945], ["O", 0.6119, 0.6952, 0.8114], ["Nb", 0.4758, 0.0994, 0.6535], ["O", 0.0773, 0.5618, 0.9019], ["O", 0.8501, 0.3132, 0.7169], ["O", 0.8721, 0.7262, 0.828], ["O", 0.7234, 0.6447, 0.7268], ["O", 0.4432, 0.4373, 0.5409], ["O", 0.1886, 0.2809, 0.7282], ["O", 0.5354, 0.3052, 0.9152], ["O", 0.0485, 0.9886, 0.4634], ["O", 0.235, 0.4967, 0.7587], ["Si", 0.9099, 0.3635, 0.8001], ["O", 0.3962, 0.0784, 0.4569], ["Si", 0.6364, 0.1489, 0.4993], ["Nb", 0.2257, 0.8868, 0.8987], ["O", 0.1587, 0.6906, 0.7905], ["O", 0.9261, 0.3953, 0.9815], ["O", 0.7949, 0.3588, 0.5267], ["Nb", 0.657, 0.1829, 0.9339], ["O", 0.6552, 0.1394, 0.4516], ["O", 0.023, 0.4923, 0.4547], ["Nb", 0.7447, 0.8046, 0.8289], ["O", 0.1581, 0.6622, 0.4241], ["O", 0.5309, 0.7837, 0.7443], ["Si", 0.6744, 0.7861, 0.7383], ["Si", 0.5264, 0.5504, 0.5496], ["O", 0.341, 0.8648, 0.425], ["O", 0.9947, 0.0756, 0.5337], ["O", 0.8184, 0.5061, 0.681], ["Si", 0.2934, 0.169, 0.4724], ["Nb", 0.0226, 0.2885, 0.7164], ["O", 0.4043, 0.3795, 0.978], ["O", 0.2385, 0.0113, 0.9472], ["O", 0.577, 0.2766, 0.507], ["O", 0.0012, 0.1275, 0.7408], ["O", 0.8745, 0.8728, 0.4272], ["Nb", 0.9746, 0.5552, 0.6559], ["Si", 0.7514, 0.6949, 0.6804], ["O", 0.6531, 0.6472, 0.6507], ["Si", 0.4155, 0.365, 0.9281], ["O", 0.0723, 0.9044, 0.6478], ["O", 0.185, 0.2924, 0.8437], ["Nb", 0.7608, 0.1309, 0.8401], ["O", 0.7405, 0.8491, 0.7727], ["O", 0.5803, 0.0624, 0.8955], ["Si", 0.2864, 0.3687, 0.7476], ["Nb", 0.0991, 0.4283, 0.8682], ["O", 0.5534, 0.5418, 0.4513], ["Nb", 0.1511, 0.0569, 0.6525], ["O", 0.7838, 0.54, 0.4704], ["O", 0.5345, 0.905, 0.8242], ["O", 0.144, 0.0572, 0.8873], ["O", 0.4946, 0.674, 0.9539], ["Si", 0.0968, 0.0202, 0.5063], ["O", 0.6692, 0.7533, 0.449], ["Nb", 0.1655, 0.177, 0.922], ["O", 0.352, 0.2835, 0.492], ["O", 0.7266, 0.5387, 0.9489], ["Si", 0.0322, 0.6747, 0.9273], ["O", 0.6644, 0.5222, 0.5385], ["O", 0.2051, 0.1114, 0.503], ["O", 0.2219, 0.1219, 0.7923], ["O", 0.539, 0.1546, 0.9739], ["Nb", 0.8979, 0.211, 0.5399], ["O", 0.7672, 0.1343, 0.5174], ["O", 0.3047, 0.2748, 0.9202], ["O", 0.6082, 0.4021, 0.7234], ["O", 0.4006, 0.4998, 0.9112], ["O", 0.5109, 0.5897, 0.5939], ["O", 0.2064, 0.5152, 0.8364], ["O", 0.1695, 0.0442, 0.5964], ["O", 0.7606, 0.2066, 0.8868], ["O", 0.6764, 0.4372, 0.6111], ["Si", 0.5042, 0.373, 0.692], ["Nb", 0.7629, 0.4491, 0.7283], ["Si", 0.0909, 0.7934, 0.6183], ["O", 0.7503, 0.0529, 0.9522], ["O", 0.5126, 0.6566, 0.5181], ["O", 0.0708, 0.3089, 0.9058], ["O", 0.2096, 0.2108, 0.4367], ["O", 0.507, 0.9906, 0.6855], ["O", 0.9416, 0.4802, 0.6111], ["O", 0.8855, 0.7025, 0.6651], ["O", 0.3684, 0.9508, 0.8789], ["O", 0.042, 0.4372, 0.6878], ["Nb", 0.652, 0.6336, 0.4859], ["O", 0.269, 0.5871, 0.9629], ["Nb", 0.7349, 0.6941, 0.9271], ["O", 0.3193, 0.7366, 0.9064], ["O", 0.0135, 0.3535, 0.7682], ["Nb", 0.4867, 0.039, 0.8543], ["O", 0.4226, 0.2055, 0.5589], ["O", 0.0353, 0.6531, 0.9733], ["Si", 0.1869, 0.8242, 0.8035], ["O", 0.7948, 0.97, 0.8424], ["O", 0.9251, 0.5407, 0.5343], ["O", 0.362, 0.9739, 0.5583], ["O", 0.7894, 0.6257, 0.5891], ["Nb", 0.8997, 0.425, 0.4832], ["O", 0.196, 0.0121, 0.7067], ["O", 0.3108, 0.1147, 0.6505], ["O", 0.1528, 0.912, 0.5305], ["O", 0.0568, 0.1813, 0.667], ["O", 0.0798, 0.1789, 0.9688], ["Nb", 0.1331, 0.0464, 0.7546], ["O", 0.731, 0.3009, 0.961]]}, "structure_after_r2scan": {"lattice_angstrom": [[11.361, 0.0, 0.0], [0.0, 11.361, 0.0], [0.0, 0.0, 34.583]], "sites_fractional": [["Ge", 0.9834, 0.9703, 0.4145], ["Ge", 0.2652, 0.291, 0.3988], ["Ge", 0.0483, 0.5608, 0.4097], ["Ge", 0.2524, 0.7585, 0.4007], ["Ge", 0.4198, 0.9933, 0.4155], ["Ge", 0.7348, 0.2271, 0.4142], ["Ge", 0.485, 0.4821, 0.4077], ["Ge", 0.7552, 0.7898, 0.4072], ["Ge", 0.1199, 0.4024, 0.3663], ["Ge", 0.3619, 0.1325, 0.3645], ["Ge", 0.1164, 0.8793, 0.3664], ["Ge", 0.3855, 0.629, 0.3673], ["Ge", 0.627, 0.3669, 0.3714], ["Ge", 0.8771, 0.1205, 0.3743], ["Ge", 0.6052, 0.901, 0.3738], ["Ge", 0.8717, 0.6353, 0.3738], ["Ge", 0.9985, 0.2532, 0.3307], ["Ge", 0.2444, 0.9997, 0.3261], ["Ge", 0.9944, 0.7479, 0.3277], ["Ge", 0.2571, 0.5082, 0.326], ["Ge", 0.5037, 0.2484, 0.3277], ["Ge", 0.7484, 0.0037, 0.3299], ["Ge", 0.5079, 0.759, 0.3288], ["Ge", 0.7537, 0.4991, 0.3311], ["Ge", 0.125, 0.125, 0.2874], ["Ge", 0.375, 0.375, 0.2874], ["Ge", 0.125, 0.625, 0.2874], ["Ge", 0.375, 0.875, 0.2874], ["Ge", 0.625, 0.125, 0.2874], ["Ge", 0.875, 0.375, 0.2874], ["Ge", 0.625, 0.625, 0.2874], ["Ge", 0.875, 0.875, 0.2874], ["Ge", 0.0, 0.0, 0.2464], ["Ge", 0.25, 0.25, 0.2464], ["Ge", 0.0, 0.5, 0.2464], ["Ge", 0.25, 0.75, 0.2464], ["Ge", 0.5, 0.0, 0.2464], ["Ge", 0.75, 0.25, 0.2464], ["Ge", 0.5, 0.5, 0.2464], ["Ge", 0.75, 0.75, 0.2464], ["Ge", 0.125, 0.375, 0.2053], ["Ge", 0.375, 0.125, 0.2053], ["Ge", 0.125, 0.875, 0.2053], ["Ge", 0.375, 0.625, 0.2053], ["Ge", 0.625, 0.375, 0.2053], ["Ge", 0.875, 0.125, 0.2053], ["Ge", 0.625, 0.875, 0.2053], ["Ge", 0.875, 0.625, 0.2053], ["Ge", 0.0, 0.25, 0.1643], ["Ge", 0.25, 0.0, 0.1643], ["Ge", 0.0, 0.75, 0.1643], ["Ge", 0.25, 0.5, 0.1643], ["Ge", 0.5, 0.25, 0.1643], ["Ge", 0.75, 0.0, 0.1643], ["Ge", 0.5, 0.75, 0.1643], ["Ge", 0.75, 0.5, 0.1643], ["Ge", 0.125, 0.125, 0.1232], ["Ge", 0.375, 0.375, 0.1232], ["Ge", 0.125, 0.625, 0.1232], ["Ge", 0.375, 0.875, 0.1232], ["Ge", 0.625, 0.125, 0.1232], ["Ge", 0.875, 0.375, 0.1232], ["Ge", 0.625, 0.625, 0.1232], ["Ge", 0.875, 0.875, 0.1232], ["Ge", 0.0028, 0.9996, 0.0804], ["Ge", 0.2462, 0.2495, 0.0833], ["Ge", 0.9975, 0.5051, 0.0807], ["Ge", 0.2525, 0.7459, 0.0831], ["Ge", 0.5002, 0.9989, 0.0811], ["Ge", 0.7579, 0.2395, 0.0817], ["Ge", 0.5126, 0.4929, 0.0838], ["Ge", 0.7498, 0.7449, 0.0819], ["Ge", 0.1267, 0.3736, 0.0411], ["Ge", 0.3555, 0.1129, 0.0426], ["Ge", 0.1251, 0.8628, 0.0409], ["Ge", 0.386, 0.6168, 0.0466], ["Ge", 0.6347, 0.3669, 0.0415], ["Ge", 0.8649, 0.106, 0.0368], ["Ge", 0.6243, 0.8684, 0.0396], ["Ge", 0.849, 0.6029, 0.0389], ["Ge", 0.9878, 0.2562, 0.0044], ["Ge", 0.2674, 0.9616, 0.9981], ["Ge", 0.9766, 0.7452, 0.0079], ["Ge", 0.2852, 0.4791, 0.0051], ["Ge", 0.4854, 0.2443, 0.0101], ["Ge", 0.7693, 0.9368, 0.9911], ["Ge", 0.4793, 0.7501, 0.001], ["Ge", 0.7642, 0.4202, 0.9865], ["O", 0.3739, 0.143, 0.8416], ["O", 0.1106, 0.6421, 0.6331], ["O", 0.7748, 0.7331, 0.5167], ["O", 0.3741, 0.8545, 0.986], ["O", 0.9948, 0.2923, 0.5061], ["O", 0.3857, 0.3771, 0.7146], ["O", 0.9128, 0.8746, 0.9857], ["O", 0.879, 0.6748, 0.9188], ["O", 0.8053, 0.409, 0.7786], ["O", 0.224, 0.804, 0.59], ["O", 0.3787, 0.6074, 0.7983], ["Si", 0.4485, 0.2955, 0.5253], ["Si", 0.2446, 0.5586, 0.7979], ["O", 0.9959, 0.7701, 0.5804], ["O", 0.8633, 0.2012, 0.8094], ["Si", 0.4743, 0.0557, 0.556], ["O", 0.0883, 0.8802, 0.7765], ["Si", 0.5927, 0.5257, 0.6285], ["O", 0.6646, 0.7344, 0.8839], ["O", 0.3749, 0.38, 0.4213], ["O", 0.6107, 0.1104, 0.8217], ["O", 0.0837, 0.7827, 0.9161], ["O", 0.8322, 0.312, 0.4439], ["Si", 0.2737, 0.2042, 0.8155], ["O", 0.5023, 0.4581, 0.6568], ["Si", 0.3643, 0.6174, 0.934], ["O", 0.3403, 0.2846, 0.7833], ["Nb", 0.8814, 0.6796, 0.5512], ["Si", 0.232, 0.9258, 0.565], ["O", 0.5092, 0.2293, 0.6684], ["O", 0.9634, 0.4006, 0.8345], ["O", 0.8664, 0.27, 0.5839], ["Nb", 0.4737, 0.7464, 0.7936], ["Nb", 0.8013, 0.4342, 0.5718], ["O", 0.7058, 0.7941, 0.9655], ["O", 0.5559, 0.0422, 0.5173], ["O", 0.5443, 0.035, 0.5967], ["O", 0.3179, 0.8355, 0.7893], ["O", 0.1669, 0.8348, 0.8471], ["O", 0.7359, 0.7881, 0.6972], ["O", 0.6023, 0.6724, 0.8148], ["Nb", 0.4895, 0.0732, 0.6482], ["O", 0.0628, 0.543, 0.9008], ["O", 0.8554, 0.2969, 0.7094], ["O", 0.8623, 0.6951, 0.8364], ["O", 0.7282, 0.6075, 0.7297], ["O", 0.4478, 0.4266, 0.5429], ["O", 0.192, 0.2645, 0.7241], ["O", 0.5302, 0.2932, 0.918], ["O", 0.0509, 0.988, 0.4603], ["O", 0.2271, 0.4718, 0.7609], ["Si", 0.9127, 0.3293, 0.7969], ["O", 0.3903, 0.0817, 0.4576], ["Si", 0.6337, 0.1415, 0.4941], ["Nb", 0.2138, 0.8729, 0.8977], ["O", 0.1553, 0.6682, 0.7923], ["O", 0.9181, 0.3858, 0.9848], ["O", 0.7911, 0.3477, 0.5235], ["Nb", 0.6503, 0.1681, 0.9344], ["O", 0.6497, 0.1351, 0.4469], ["O", 0.0209, 0.4878, 0.4541], ["Nb", 0.7386, 0.7786, 0.8323], ["O", 0.1542, 0.6639, 0.4274], ["O", 0.5423, 0.7559, 0.7439], ["Si", 0.6864, 0.7506, 0.7391], ["Si", 0.5292, 0.5427, 0.5493], ["O", 0.3369, 0.8648, 0.4279], ["O", 0.9903, 0.0627, 0.5317], ["O", 0.8285, 0.5028, 0.6811], ["Si", 0.286, 0.17, 0.473], ["Nb", 0.0282, 0.265, 0.7101], ["O", 0.4002, 0.3679, 0.9803], ["O", 0.2316, 0.9977, 0.9493], ["O", 0.5733, 0.2676, 0.504], ["O", 0.9983, 0.1044, 0.7361], ["O", 0.871, 0.8713, 0.429], ["Nb", 0.9887, 0.5388, 0.6516], ["Si", 0.7715, 0.6531, 0.681], ["O", 0.6604, 0.6246, 0.6526], ["Si", 0.4099, 0.3529, 0.9306], ["O", 0.0844, 0.8772, 0.6448], ["O", 0.1794, 0.275, 0.8408], ["Nb", 0.7585, 0.1058, 0.8403], ["O", 0.7475, 0.8098, 0.7756], ["O", 0.5642, 0.0509, 0.8963], ["Si", 0.2858, 0.3505, 0.7461], ["Nb", 0.095, 0.4105, 0.8663], ["O", 0.5486, 0.534, 0.4511], ["Nb", 0.159, 0.0281, 0.6489], ["O", 0.7821, 0.5347, 0.4694], ["O", 0.5284, 0.8844, 0.8234], ["O", 0.1393, 0.0409, 0.8887], ["O", 0.488, 0.664, 0.9558], ["Si", 0.0949, 0.0144, 0.5036], ["O", 0.6672, 0.7477, 0.448], ["Nb", 0.162, 0.1619, 0.9236], ["O", 0.3435, 0.282, 0.4946], ["O", 0.7104, 0.5218, 0.9516], ["Si", 0.0205, 0.6576, 0.9262], ["O", 0.6653, 0.5119, 0.5375], ["O", 0.2002, 0.1095, 0.5039], ["O", 0.2089, 0.1005, 0.7903], ["O", 0.5363, 0.1414, 0.9763], ["Nb", 0.8944, 0.1997, 0.5359], ["O", 0.7645, 0.1252, 0.5122], ["O", 0.3007, 0.2598, 0.9229], ["O", 0.6125, 0.37, 0.7178], ["O", 0.3936, 0.4872, 0.9138], ["O", 0.5177, 0.5836, 0.5937], ["O", 0.212, 0.4981, 0.8388], ["O", 0.1711, 0.0263, 0.5931], ["O", 0.7557, 0.1819, 0.8868], ["O", 0.6799, 0.4236, 0.6096], ["Si", 0.4992, 0.356, 0.6886], ["Nb", 0.7635, 0.4225, 0.7261], ["Si", 0.1014, 0.7716, 0.6126], ["O", 0.7378, 0.0353, 0.953], ["O", 0.5129, 0.6487, 0.5183], ["O", 0.0713, 0.2933, 0.9047], ["O", 0.202, 0.2142, 0.4382], ["O", 0.5483, 0.9764, 0.6802], ["O", 0.9421, 0.4652, 0.6081], ["O", 0.9025, 0.6828, 0.6622], ["O", 0.3622, 0.9301, 0.8796], ["O", 0.0483, 0.4153, 0.6834], ["Nb", 0.6481, 0.6268, 0.4836], ["O", 0.265, 0.5753, 0.9657], ["Nb", 0.7195, 0.6773, 0.9303], ["O", 0.3083, 0.7232, 0.9091], ["O", 0.0116, 0.322, 0.7637], ["Nb", 0.4787, 0.0179, 0.8539], ["O", 0.4304, 0.1932, 0.5581], ["O", 0.0356, 0.645, 0.9725], ["Si", 0.1844, 0.8043, 0.8017], ["O", 0.7888, 0.945, 0.8447], ["O", 0.9211, 0.527, 0.5327], ["O", 0.3657, 0.9633, 0.5548], ["O", 0.7915, 0.6158, 0.588], ["Nb", 0.8965, 0.4161, 0.48], ["O", 0.1951, 0.9879, 0.7051], ["O", 0.3248, 0.0541, 0.648], ["O", 0.1542, 0.9033, 0.5261], ["O", 0.0673, 0.157, 0.6642], ["O", 0.0757, 0.1718, 0.9698], ["Nb", 0.1261, 0.0211, 0.7516], ["O", 0.7289, 0.2831, 0.9615]]}, "definitions": "The barrier for holes is the channel's valence edge less the insulator's, and that for electrons is the insulator's conduction edge less the channel's. By our own rule, the glass's valence edge passes over one filled level for every 20 anions, which in oxides usually puts it 0.2 to 0.7 eV under the highest, and with nitrogen can put it further. Its conduction edge passes over up to as many empty levels that are spread over fewer than ten atoms.", "run_times": ["r²SCAN and HSE06 on the channel's crystal in our DFT code (8 atoms): 44 s on 16 vCPUs (Intel Xeon).", "melt, quench and vibrations of the glass with PET-MAD, 6 runs (104 atoms): 958 to 1,610 s each on 4 vCPUs (AMD EPYC, Intel Xeon).", "r²SCAN relaxation of the glass in our DFT code, 6 runs (104 atoms): 196 to 941 s each on 16 vCPUs (AMD EPYC, Intel Xeon).", "levels of the glass in our DFT code, once with HSE06 and twice with dielectric-dependent PBE0, 6 runs (104 atoms): 243 to 630 s each on 16 vCPUs (AMD EPYC, Intel Xeon).", "melt and quench of the insulator on the channel with PET-MAD, 10 runs (234 atoms): 510 to 1,268 s each on 16 vCPUs (AMD EPYC, Intel Xeon).", "r²SCAN relaxation of the stack in our DFT code, 10 runs (234 atoms): 346 to 1,072 s each on 16 vCPUs (AMD EPYC, Intel Xeon)."]}